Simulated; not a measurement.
{"formula": "BeI2", "space_group": "Ibam", "property": "point defect", "of": {"defect": "F on I's site"}, "method": {"name": "r²SCAN+rVV10 supercell at one k-point, searched from several starting structures in PBEsol, corrected for its size, and set against HSE06's band edges", "program": "VASP 6.6.1, with our DFT code for the band edges and the permittivity, and pydefect 0.10.1 for the correction"}, "notes": ["Charges from +2 to −2 were calculated, in a supercell of 48 atoms whose images lie 12.0 Å apart. There, at one mean-value k-point, away from Γ, VASP relaxed 18 defect structures with PBEsol, and then, with r²SCAN+rVV10, the best at each charge that the defect held. A relaxation stops, often at its first step in the second functional, once it is predicted to gain under 4 meV more in the first or 8 meV in the second, and that gain is counted. One that runs out of steps may have up to 50 meV left. The size correction (after Kumagai and Oba) uses a static permittivity of 4.0 to 6.1 by axis.", "The remaining notes are on the crystal's structure and ground state.", "A real form can lie above another if it is made at high pressure or temperature. DFT can also misrank two forms, as r²SCAN puts rutile above anatase, and hcp Co above bcc.", "The gap of a halide in r²SCAN+rVV10 is typically 25 to 35% too narrow, by our tests.", "With spin–orbit coupling a gap in r²SCAN+rVV10 is usually too narrow, so it needn't be nearer the real one than the gap without."], "caution": "Some of these results are doubtful; see the notes after them.", "structure": {"cell": {"a": 5.985, "b": 11.329, "c": 6.01}, "sites": [["Be", "4a", 0, 0, 0.25], ["I", "8j", 0.224, 0.1186, 0]], "relaxed_in": "r²SCAN+rVV10", "starting_structure": "a measured one from the Crystallography Open Database"}, "values": {"host_band_gap_eV": 4.78, "stable_charges": [0, -2], "transition_levels": [{"charges": "0/-2", "above_valence_band_eV": 4.37, "below_conduction_band_eV": 0.41}], "formation_energy_with_fermi_level_at_valence_band_top_eV": {"0": 0.59, "-1": 5.61, "-2": 9.33}, "formation_energy_with_fermi_level_in_mid_gap_eV": 0.59, "growth_for_these_energies": {"chemical_potentials_from_elements_at_0_K_eV": {"F": -5.29, "I": -0.96}, "in_equilibrium_with": ["elemental Be", "solid BeF₂ from the Materials Project"]}}, "ground_state": {"method": "r²SCAN+rVV10", "program": "our DFT code", "energy_above_hull_meV_per_atom": 13, "magnetic_order": "none"}, "notes_on_the_results": {"notes": ["Aligned by the mean electrostatic potential, HSE06's valence-band top lies 0.38 eV below r²SCAN+rVV10's, and its conduction-band bottom 0.19 eV above r²SCAN+rVV10's, whose gap is 4.21 eV with the supercell's settings. These values leave out spin–orbit coupling, which narrows the ground state's gap by 0.34 eV. Unless it is said below, a deep level stays put while those edges move, so its depth changes by that edge's shift.", "The level (0/−2) takes more than one electron at once (negative U), and there the charge −1 lies 0.65 eV higher.", "At a charge of 0, it has 2 Be at 1.59 Å, where I had 2 Be at 2.42 Å, and lies 1.2 Å off the site. At a charge of −2, it has 1 Be at 1.41 Å, where I had 2 Be at 2.42 Å (of which 1 Be is now 3.46 Å away), and lies 1.2 Å off the site, and one Be atom has moved 2.1 Å towards the defect's site. At a charge of +1 the defect has the localised hole. It is shared by two I, which close from 4.22 to 3.40 Å and hold 43% of its orbital each.", "By these energies the crystal can't form from I₂ at 1000 K and 1 bar (−1.06 eV for I), so the growth that needs the least of that gas is taken, whether or not it is the best.", "The following capture's numbers are only for information, and aren't settled, since the energy of one of its two charges isn't. At a charge of +1 the defect can capture an electron from the conduction-band bottom, which frees 4.47 eV. The atoms then move, by 9.3 amu^½ Å in mass-weighted distance, and give 0.68 eV to phonons, so the emission peaks at 3.79 eV. Of that relaxation, 0.08 eV is the correction for the cell's size, mostly for the ions' polarisation beyond it. The motion and its forces are only those within the cell. By the forces that set off that motion, the phonons' mean energy is 32 meV, and so the Huang–Rhys factor is 21. That makes the band 0.35 eV wide at half its height in the cold, and 0.47 eV at 300 K. The two states' parabolas cross 5.3 eV up, which is the classical barrier to capture without light. Any error in HSE06's gap passes into these energies.", "A hole traps itself beside it by 0.31 eV, and in the perfect crystal by 0.20 eV, so the defect hardly binds it, and the energy and levels at a charge of +1 aren't counted.", "These numbers aren't settled, and are only for information. With the Fermi level at the valence-band top, the formation energy came out at 0.28 eV at a charge of +1. A localised carrier's energy is from an orbital of the distorted cell without it, and moves with its band edge from r²SCAN to HSE06. Counted from the valence-band top, the runs put the level (+1/0) at 0.31 eV.", "With the Fermi level less than 0.11 eV below the conduction-band bottom its energy is below zero, so it would form until it had pushed the Fermi level back.", "The size correction reaches 1.7 eV, so the energy at a charge of −2 is less sure. An electron that might trap itself beside it wasn't sought. Only the nearest neighbours are listed, so longer bonds may be left out. HSE06 often makes so wide a gap too narrow, by a few tenths of an eV or, in the widest, by over 2 eV, so levels may lie further from one edge or both than is given, and one just inside the true gap may be missed. The edges' error also passes into the formation energies of charged states, and of those with a shallow or localised carrier.", "The remaining notes are on the crystal's structure and ground state.", "The crystal lies 13 meV per atom above another structure of this formula, a measured one (COD 1526855) in space group I4_1/acd."], "on_the_method": {"known_error": "This sort of defect wasn't checked systematically, but donors' levels deeper than 0.1 eV were 0.4 eV from measured ones on average, and anion vacancies' 0.6 eV; formation energies were 0.5 eV off for Schottky and Frenkel pairs, nearly all in halides, and a like calculation of neutral oxygen vacancies was 0.8 eV off."}}, "run_times": {"this_property": ["Our DFT code, r²SCAN single point, 2 runs (6 atoms): 6 s (48 k-points) and 10 s (200 k-points) on 4 vCPUs (AMD EPYC).", "Our DFT code, r²SCAN single point with band energies, 3 runs (6 atoms, 48 k-points): from 6 s (bands at 11 k-points) to 11 s (bands at 77 k-points) on 4 vCPUs (AMD EPYC), summing to 24 s.", "Our DFT code, HSE06 single point with band energies (6 atoms, 32 k-points, bands at 4 k-points): 47 s on 16 vCPUs (Intel Xeon).", "Our DFT code, r²SCAN single point with band energies (6 atoms, 5×5×5 k-mesh, bands at 4 k-points): 6 s on 4 vCPUs (Intel Xeon).", "Our DFT code, r²SCAN DFPT Γ-point phonons, permittivity and Born charges with their ground state (6 atoms, 48 k-points, further k-points of its own for the field's response): 17 s on 16 vCPUs (Intel Xeon).", "pydefect, finite-size charge corrections, 18 runs: 2 to 3 s each on 4 vCPUs (AMD EPYC), summing to 45 s.", "Its runs, timed or not, include those on the perfect crystal, and any on an element, but not those behind its hull of competing phases."]}}